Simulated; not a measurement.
{"film": "amorphous Al₂O₃", "guest": "Ba", "method": "Plane-wave PAW DFT in our DFT code, at Γ, in fixed periodic cells with one added atom of the guest. Many starts were proposed by a learned potential, and r²SCAN found every structure here, with a cutoff of 330 eV, coarse grids and a held total spin. Energies are single points at those structures, with a free spin and the program's search for lower electronic states, in r²SCAN, r²SCAN+rVV10 and PBEsol at 570 eV, and in HSE06 and DD-PBE0 at 510 eV. (The cutoffs are smooth, and the program's warnings quote their upper ends, 10% higher.) Another method may prefer another site, spin or path than r²SCAN's. DD-PBE0 is PBE0 with 1/ε∞ of exact exchange, here 0.36. A full shell with a wide gap was tested for a magnetic state only in r²SCAN. There is no spin–orbit coupling, and no thermal or zero-point term. A cell's highest filled and lowest empty Kohn–Sham levels are given where they lie at the guest, shifted for its images, which can put them outside the gap.", "cells": "The film is modelled by 6 periodic cells, with no surface, which were chosen from 8 for a low energy and a wide gap. First the learned potential PET-MAD-S 1.6 quenched them from the melt at a median rate of about 60 K/ps, with springs to keep hot anions from pairing. r²SCAN, in an earlier build of our DFT code, then aged each by keeping whichever of over 100 local disturbances lowered it, and r²SCAN+rVV10 relaxed it to zero stress. This record uses 4 of them.", "check_against_measurements": "We found no measured energy of solution or charge level to check these against. Ten ions' bonds in silica, two silicate glasses and As₂Se₃ were a mean of 3.7% from those in X-ray absorption, and mostly too long, which missed our mark of 3%. The measured ions have compensating charges nearby, which these lack, and six are in a glass of another composition.", "known_errors": "Cells scatter by a median 0.14 eV, and in 10 trials another seed's first search moved the stablest energy by a mean of 0.15 eV (each about 6% of a typical one), and at worst by 0.65 eV. In cells four times as large, 9 energies at charge +1 moved by a mean of 0.02 eV (about 1%), 16 at +2 by 0.10 eV (2%), and 10 at higher charges by 0.25 eV (5%), and at worst by 0.53 eV. About a tenth of charged sites have a potential that is centred away from the guest, and can be further off. VASP's r²SCAN, at the same structures, differed from 21 energies of solution by a mean of 0.04 eV (1.5%). A search twice as hard found a site over 0.1 eV lower for 16 of 81 charges, and ended that much higher for 3. Real films have rarer and deeper sites, and other defects, than a few small cells do, and their density may differ.", "film_alone": {"atoms_in_a_cell": {"Al": 44, "O": 66}, "density_g_per_cm3": 3.18, "r²SCAN_permittivity_at_Γ_as_a_median_of_three_cells": {"static": 7.99, "optical": 2.79}, "gap_at_Γ_eV": {"r²SCAN": 4.46, "r²SCAN+rVV10": 4.38, "PBEsol": 3.7, "HSE06": 5.53, "DD-PBE0": 7.41}}, "definitions": "An energy of solution is that of moving one atom from its own crystal (bcc Ba, relaxed in each semilocal method on a dense mesh), or from the vacuum, to the lowest site found in a cell. Any electrons go to or from the middle of that method's gap. A real contact sets another Fermi level, and each eV higher adds the charge × 1 eV, so a negative energy needn't mean that the metal dissolves. A charge is the whole cell's, and needn't be the guest's oxidation state. Its images are corrected by Kumagai and Oba's scheme. Charges from 0 to +2 were tried. A learned potential relaxed over 100 starts in a cell, in its voids and its bonds, and at each charge r²SCAN relaxed the lowest few and some others. In cell 2 r²SCAN also started from low sites found there for Sr, Ca and Bi. In cell 3 r²SCAN also started from low sites found there for Tl. In cell 4 r²SCAN also started from low sites found there for Bi and Sr. The guest replaces no atom, so a slow reaction with the film could end lower. A charge has values only if r²SCAN leaves no loose electron, hole or spin in the film in at least half of the cells, though the film's own bonds may take up or give a pair of electrons. A level under 0 or over the gap lies in a band. Two of the film's atoms count as bonded up to 0.33 Å over their covalent radii's sum, unless both are Si, Ge, B or P and they share two or more N, O or C neighbours. A bond is listed as broken or made only if their distance also changes by over 0.5 Å, and a metal's contacts with metals, Si or Ge aren't listed.", "stablest_charge_at_mid-gap": {"r²SCAN": "+2", "r²SCAN+rVV10": "+2", "PBEsol": "+2", "HSE06": "+2", "DD-PBE0": "+2"}, "its_mean_energy_of_solution_eV": {"from_its_crystal": {"r²SCAN": -2.86, "r²SCAN+rVV10": -3.28, "PBEsol": -3.07}, "from_the_free_atom": {"r²SCAN": -4.88, "r²SCAN+rVV10": -5.48, "PBEsol": -5.19, "HSE06": -4.99, "DD-PBE0": -5.56}}, "references'_moments_μB": {"an_atom_of_its_crystal": {"r²SCAN": 0.0, "r²SCAN+rVV10": 0.1, "PBEsol": 0.0}}, "methods_agree_on": {"the_sign_from_its_crystal": true, "the_sign_from_the_free_atom": true}, "by_charge": {"+2": {"mean_from_its_crystal_eV": {"r²SCAN": -2.86, "r²SCAN+rVV10": -3.28, "PBEsol": -3.07}, "mean_from_the_free_atom_eV": {"r²SCAN": -4.88, "r²SCAN+rVV10": -5.48, "PBEsol": -5.19, "HSE06": -4.99, "DD-PBE0": -5.56}, "r²SCAN_lowest_sites": {"cell 1": {"from_its_crystal_eV": -2.63, "charge_correction_in_that_eV": 0.97, "film's_bonds_changed": {"broken": {"Al–O": 1}, "made": {"Al–O": 1}}, "neighbours_Å": "O 2.52, O 2.54, O 2.57, O 2.62, O 2.64, O 2.92, O 3.12", "guest's_Bader_charge_e": 1.59, "cell's_moment_μB": 0, "atoms_within_3.6_Å_of_the_guest_xyz": "O 1.44 -1.95 0.71; O 1.39 2.11 0.22; O -2.24 -0.48 1.17; O 0.28 1.32 -2.25; O -2.06 0.22 -1.64; O 2.84 0.09 -0.68; Al -3.07 0.38 -0.27; O 1.62 -0.98 -2.48; Al 0.87 2.79 -1.33; Al 2.55 -1.71 -0.95; O -0.63 2.84 1.75; Al -1.39 1.25 -2.84; Al 3.07 1.40 0.49; O -0.81 3.26 -0.87; Al 0.29 -3.30 1.06"}, "cell 2": {"from_its_crystal_eV": -2.98, "charge_correction_in_that_eV": 0.97, "film's_bonds_changed": {"broken": {"Al–O": 15}, "made": {"Al–O": 15}}, "neighbours_Å": "O 2.66, O 2.67, O 2.78, O 2.91, O 2.93, O 2.93, O 2.94, O 3.10, O 3.17, O 3.36, O 3.39", "guest's_Bader_charge_e": 1.63, "cell's_moment_μB": 0}, "cell 3": {"charge_correction_in_that_eV": 0.82, "film's_bonds_changed": {"broken": {"Al–O": 6}, "made": {"Al–O": 9}}, "neighbours_Å": "O 2.46, O 2.62, O 2.67, O 2.78, O 2.80, O 2.81, O 3.01, O 3.03, O 3.06, O 3.09, O 3.31", "guest's_Bader_charge_e": 1.56, "cell's_moment_μB": 0, "atoms_within_3.6_Å_of_the_guest_xyz": "O -1.94 0.22 1.50; O -0.60 -1.77 -1.84; O 1.80 1.96 -0.28; O 1.09 1.30 2.21; O 1.57 -2.26 0.46; O 1.92 -1.23 -1.64; Al 0.30 2.97 -0.36; O -0.71 2.75 1.01; O -2.84 -0.13 -1.05; O -0.51 -1.92 2.33; O -0.81 2.47 -1.67; Al 0.92 -2.71 -1.28; Al -2.21 -1.48 1.74; O 1.42 1.19 -2.73; Al -2.31 -1.96 -1.35; Al 3.13 -1.13 -0.26; Al -0.58 2.10 2.65; Al -3.32 0.70 0.53; Al 2.63 1.75 1.36; O -2.39 -2.47 0.33; O 3.31 0.04 1.22"}, "cell 4": {"from_its_crystal_eV": -3.77, "charge_correction_in_that_eV": 0.87, "film's_bonds_changed": {"broken": {"Al–O": 15}, "made": {"Al–O": 19}}, "neighbours_Å": "O 2.53, O 2.55, O 2.59, O 2.66, O 2.71, O 2.78, O 3.26, O 3.34", "guest's_Bader_charge_e": 1.62, "cell's_moment_μB": 0, "highest_filled_level": {"over_the_film's_valence_edge_eV": -1.18, "share_on_the_guest": 0.01}, "atoms_within_3.6_Å_of_the_guest_xyz": "O 2.40 -0.30 -0.74; O -1.46 0.89 -1.89; O -0.19 0.46 2.54; O 0.43 -2.36 1.16; O 0.67 2.52 0.75; O -2.68 -0.74 0.07; Al -0.23 2.18 2.21; Al 2.03 -1.50 -1.96; Al -2.95 0.32 -1.33; O 0.88 -2.78 -1.46; O 2.29 -0.56 2.36"}}}}, "charges_with_no_value": {"0": "In r²SCAN an electron lies in the film, away from the guest, in most or all of the cells.", "+1": "In r²SCAN an electron lies in the film, away from the guest, in most or all of the cells."}, "doubts": ["Some of these results are doubtful; see the notes after them."], "notes_on_the_results": {"doubts": ["At charge +2 in cell 3, the film ends 0.54 eV lower in r²SCAN once the guest is taken out again, and that gain isn't counted."]}, "run_times": ["the guest's starting places, by geometry alone, 4 runs: 8 to 10 s each on 4 vCPUs (AMD EPYC).", "relaxations with a learned potential, and not DFT, 24 runs (111 atoms): 8 to 75 s each on one shared H100.", "relaxations at each charge, in r²SCAN at the searches' cutoff, in our DFT code, 4 runs (111 atoms): 319 to 518 s each on 8 vCPUs (AMD EPYC).", "single points in r²SCAN, then r²SCAN+rVV10, then PBEsol, with the search for lower states, in our DFT code, 12 runs (110 to 111 atoms): 32 to 142 s each on 8 vCPUs (AMD EPYC, AMD EPYC 9755, Intel Xeon).", "single points in HSE06, then DD-PBE0, with the search for lower states, in our DFT code, 4 runs (110 atoms): 12 to 19 s each on one H200.", "relaxations of the film with the guest taken out, in r²SCAN at the searches' cutoff, in our DFT code, 8 runs (110 atoms): 145 to 527 s each on 4 vCPUs (AMD EPYC 9755, Intel Xeon).", "single points in r²SCAN, with the search for lower states, in our DFT code, 7 runs (110 atoms): 31 to 116 s each on 8 vCPUs (AMD EPYC, AMD EPYC 9755, Intel Xeon).", "single points in HSE06, then DD-PBE0, with the search for lower states, in our DFT code, 4 runs (111 atoms): 104 to 183 s each on 16 vCPUs (AMD EPYC, AMD EPYC 9755, Intel Xeon, Intel Xeon 6975P-C).", "relaxations at each charge, in r²SCAN at the searches' cutoff, in our DFT code, 8 runs (111 atoms): 35 to 125 s each on 4 vCPUs (AMD EPYC, AMD EPYC 9755, Intel Xeon).", "single points in HSE06, then DD-PBE0, with the search for lower states, in our DFT code, 4 runs (111 atoms): 13 to 21 s each on one H100.", "the free atom in r²SCAN, in our DFT code (1 atoms): 441 s on 8 vCPUs (AMD EPYC).", "the free atom in r²SCAN+rVV10, in our DFT code (1 atoms): 303 s on 8 vCPUs (AMD EPYC).", "the free atom in PBEsol, in our DFT code (1 atoms): 15 s on 8 vCPUs (AMD EPYC).", "the free atom in HSE06, in our DFT code (1 atoms): 33 s on 8 vCPUs (AMD EPYC).", "the free atom in DD-PBE0, in our DFT code (1 atoms): 50 s on 8 vCPUs (AMD EPYC).", "the guest's own crystal, relaxed in r²SCAN, in our DFT code (1 atoms): 53 s on 8 vCPUs (AMD EPYC).", "the guest's own crystal, relaxed in r²SCAN+rVV10, in our DFT code (1 atoms): 241 s on 8 vCPUs (AMD EPYC).", "the guest's own crystal, relaxed in PBEsol, in our DFT code (1 atoms): 17 s on 8 vCPUs (AMD EPYC)."]}